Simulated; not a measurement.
{"material": "amorphous Si₉₂B₈ at 2.429 g/cm³", "family": "covalent amorphous films", "design": {"base": "Si", "second": "B", "second_percent": 8, "third": null, "third_percent": 0, "fourth": null, "fourth_percent": 0, "packing": 104}, "nominal_atomic_percent": {"B": 8.0, "Si": 92.0}, "method": "One cell of this glass, which learned potentials quenched from the melt and DFT then relaxed. One cell's values scatter about the glass's. Springs hindered gas molecules from forming while it was hot, and where there is Si they also hinder any O from bonding to C or H. The density is an input. So fast a quench leaves far more dangling bonds than a real film has, and the composition may really crystallise or unmix. VASP then calculated the cells in r²SCAN+rVV10 at one k-point, without spin. A cell counts as relaxed if no force is over 0.15 eV/Å. A learned potential proposes how the ions follow a strain or a field, and directions in which it slides are pinned. That can leave one cell's modulus a fifth too high. The moduli are Voigt's averages, an upper bound. Neighbours are counted within 0.4 Å of the sum of their covalent radii but not across four-membered rings, and their means are over the atoms other than hydrogen. The mean bond length averages each kind of bond's median, and leaves out bonds to hydrogen. The formation energy is from the elements' crystals and molecules, whose runs had their own cutoff and k-meshes, with no correction. The electrons' responses are plain r²SCAN's. The spectrum is of independent electrons on a finer mesh, with the empty bands raised by HSE06's shift. The index is at 633 nm, from ε∞ in a finite field, with that spectrum's dispersion. A defect's absorption can pull a cell's index below √ε∞.", "check_against_measurements": {"summary": "Against measurements on deposited films, at their measured densities, this method's mean error, and its root-mean-square error in a change, were: Young's modulus 15% high and 31% (9 cases, and 4 with no value); index 31% high and 76% (10 cases, and 7 with no value); dielectric constant κ 4% low and 23% (13 cases, and 1 with no value). Over amorphous materials of all sorts, they were 1% high and 2% for 50 bond lengths, and 1% high and 13% for 53 coordination numbers. The index did no better than predicting no change. No formation energy or thermal conductivity was compared.", "properties": {"Young's modulus": {"bar": "missed, with an error in a change of 31%, against a bar of 22% and 143% for predicting no change", "least_change_taken_as_resolved": "37%"}, "dielectric constant κ": {"bar": "missed, with an error in a change of 23%, against a bar of 15% and 40% for predicting no change", "least_change_taken_as_resolved": "27%"}, "mean bond length": {"bar": "missed, with an error in a change of 2.7% among films, against a bar of 2% and 22% for predicting no change", "least_change_taken_as_resolved": "4%"}, "mean coordination number": {"bar": "missed, with an error in a change of 13% (15% among films), against a bar of 10% and 69% for predicting no change", "least_change_taken_as_resolved": "17%"}}, "failed": {"refractive index": "an error in a change of 76%, against a bar of 3.5% and 18% for predicting no change"}}, "atoms_in_the_cell": {"B": 8, "Si": 92}, "density_g_per_cm3": 2.429, "youngs_modulus_gpa": 133.199, "mean_coordination": 4.08, "mean_bond_length_angstrom": 2.297, "formation_energy_ev_per_atom": 0.279, "pressure_gpa": 2.113, "bulk_modulus_gpa": 94.548, "shear_modulus_gpa": 52.64, "failures": [], "structure_from_the_learned_potential": {"cubic_cell_side_angstrom": 12.222, "positions_angstrom": {"B": [[2.841, 8.802, 10.454], [5.706, 6.275, 11.532], [11.617, 5.246, 9.856], [3.554, 3.092, 6.925], [6.921, 5.683, 0.212], [5.595, 1.074, 9.314], [5.867, 1.146, 11.04], [11.272, 6.692, 9.152]], "Si": [[10.148, 9.74, 8.234], [7.853, 10.613, 10.809], [3.892, 0.084, 8.713], [0.793, 8.929, 5.378], [4.863, 7.701, 0.432], [4.571, 4.64, 11.226], [0.775, 5.192, 11.341], [7.711, 0.752, 11.797], [2.67, 8.402, 0.152], [5.302, 2.436, 4.171], [11.529, 8.015, 1.753], [2.071, 5.359, 4.686], [4.454, 11.541, 1.463], [8.602, 8.413, 7.127], [2.02, 1.4, 9.158], [8.791, 11.988, 5.161], [11.971, 0.391, 3.622], [6.148, 9.534, 9.445], [4.46, 7.259, 2.626], [9.386, 7.685, 5.015], [8.338, 3.556, 9.679], [0.487, 3.957, 3.764], [11.255, 11.541, 12.188], [2.212, 3.59, 8.335], [7.67, 2.875, 7.441], [7.386, 2.831, 3.012], [2.698, 5.18, 9.982], [12.099, 4.012, 8.246], [2.522, 1.76, 5.741], [2.244, 3.49, 2.13], [1.143, 6.809, 0.902], [0.963, 3.103, 0.186], [9.279, 3.648, 4.221], [9.887, 6.369, 1.847], [5.909, 7.227, 9.795], [11.865, 10.703, 6.984], [0.289, 2.112, 5.14], [2.165, 1.344, 11.45], [10.943, 2.765, 0.711], [11.497, 5.995, 7.237], [7.888, 9.385, 1.973], [3.543, 7.272, 9.368], [9.517, 2.166, 11.106], [6.545, 9.466, 7.152], [7.638, 5.172, 6.826], [5.474, 11.154, 3.515], [5.916, 9.724, 0.783], [3.174, 1.675, 3.422], [3.205, 11.863, 6.461], [5.76, 5.875, 5.629], [10.752, 0.439, 10.195], [4.977, 8.082, 6.076], [4.375, 3.518, 1.031], [9.067, 11.593, 9.114], [4.113, 4.228, 5.407], [10.884, 11.03, 4.888], [11.389, 8.584, 9.855], [2.398, 10.507, 1.186], [10.887, 9.257, 12.078], [6.414, 4.439, 1.703], [5.18, 0.374, 5.305], [6.255, 6.064, 3.375], [6.919, 11.624, 6.442], [8.143, 7.371, 3.108], [1.221, 9.773, 9.881], [5.593, 11.347, 11.325], [4.368, 1.34, 0.162], [7.754, 11.352, 3.161], [11.149, 8.882, 4.001], [4.439, 9.111, 4.051], [11.232, 2.167, 7.088], [5.287, 2.591, 7.871], [10.602, 0.729, 1.739], [9.459, 5.655, 10.0], [1.902, 10.136, 7.629], [2.556, 5.924, 2.531], [9.238, 2.001, 5.865], [1.253, 6.849, 6.251], [1.258, 11.446, 11.643], [8.708, 6.443, 12.068], [10.719, 4.265, 2.512], [4.013, 10.341, 9.981], [5.979, 3.08, 10.11], [8.659, 8.841, 12.093], [2.564, 10.308, 4.708], [12.202, 0.48, 8.364], [1.904, 11.831, 3.071], [8.229, 0.921, 1.851], [7.878, 6.663, 8.556], [7.271, 0.638, 8.314], [9.661, 5.492, 5.697], [2.973, 8.013, 7.291]]}}, "structure_relaxed_by_dft": {"cubic_cell_side_angstrom": 12.222, "positions_angstrom": {"B": [[2.835, 8.793, 10.482], [5.72, 6.265, 11.57], [11.545, 5.272, 9.856], [3.523, 3.105, 6.931], [6.947, 5.657, 0.254], [5.567, 1.019, 9.284], [5.838, 1.123, 11.07], [11.353, 6.743, 9.077]], "Si": [[10.193, 9.792, 8.166], [7.9, 10.612, 10.77], [3.862, 0.041, 8.688], [0.784, 8.963, 5.331], [4.878, 7.705, 0.454], [4.535, 4.65, 11.281], [0.733, 5.212, 11.319], [7.727, 0.684, 11.799], [2.685, 8.381, 0.176], [5.249, 2.426, 4.196], [11.558, 7.991, 1.742], [2.109, 5.373, 4.689], [4.408, 11.539, 1.503], [8.653, 8.412, 7.114], [2.019, 1.403, 9.147], [8.813, 11.987, 5.156], [11.946, 0.429, 3.632], [6.154, 9.53, 9.423], [4.507, 7.228, 2.634], [9.391, 7.715, 4.976], [8.254, 3.517, 9.686], [0.436, 3.999, 3.818], [11.225, 11.508, 12.21], [2.181, 3.598, 8.339], [7.606, 2.922, 7.39], [7.36, 2.79, 3.054], [2.684, 5.16, 10.005], [12.081, 4.064, 8.237], [2.452, 1.805, 5.751], [2.132, 3.481, 2.131], [1.161, 6.782, 0.896], [0.926, 3.113, 0.148], [9.27, 3.634, 4.212], [9.885, 6.388, 1.85], [5.972, 7.221, 9.83], [11.976, 10.681, 6.956], [0.211, 2.138, 5.177], [2.157, 1.352, 11.45], [10.903, 2.761, 0.668], [11.534, 6.009, 7.155], [7.829, 9.387, 1.91], [3.586, 7.247, 9.405], [9.503, 2.123, 11.048], [6.585, 9.451, 7.141], [7.727, 5.221, 6.859], [5.462, 11.137, 3.513], [5.845, 9.786, 0.76], [3.121, 1.723, 3.425], [3.168, 11.911, 6.384], [5.821, 5.872, 5.654], [10.774, 0.381, 10.191], [5.024, 8.078, 6.071], [4.338, 3.504, 1.08], [9.077, 11.613, 9.064], [4.145, 4.241, 5.442], [10.898, 11.028, 4.881], [11.424, 8.634, 9.819], [2.366, 10.485, 1.236], [10.906, 9.222, 12.068], [6.407, 4.406, 1.734], [5.199, 0.331, 5.327], [6.298, 6.041, 3.404], [6.956, 11.603, 6.452], [8.128, 7.405, 3.087], [1.236, 9.811, 9.93], [5.597, 11.328, 11.243], [4.335, 1.321, 0.191], [7.756, 11.323, 3.17], [11.156, 8.905, 3.946], [4.437, 9.094, 4.054], [11.179, 2.19, 7.146], [5.259, 2.629, 7.933], [10.581, 0.737, 1.735], [9.489, 5.538, 10.052], [2.117, 10.143, 7.754], [2.59, 5.912, 2.528], [9.212, 2.001, 5.867], [1.304, 6.91, 6.234], [1.239, 11.471, 11.706], [8.711, 6.443, 12.076], [10.681, 4.263, 2.477], [4.01, 10.286, 9.93], [5.934, 3.073, 10.156], [8.68, 8.831, 12.063], [2.545, 10.309, 4.655], [12.219, 0.472, 8.332], [1.877, 11.885, 3.062], [8.21, 0.897, 1.863], [7.98, 6.68, 8.609], [7.234, 0.649, 8.303], [9.697, 5.526, 5.628], [3.047, 7.995, 7.326]]}}, "run_times": ["melt and quenches on learned NEPs in LAMMPS, and an anneal on PET-MAD-S 1.6, 6 runs (100 atoms): 1,949 to 3,816 s each on 4 vCPUs (AMD EPYC, Intel Xeon).", "r²SCAN+rVV10 relaxation in VASP, 6 runs (100 atoms): 294 to 1,524 s each on 16 vCPUs (AMD EPYC, Intel Xeon).", "r²SCAN response to a field in VASP, with no result, 2 runs: 31 to 55 s each on 16 vCPUs (AMD EPYC, Intel Xeon).", "r²SCAN+rVV10 elastic constants in VASP, 6 runs (100 atoms): 483 to 884 s each on 16 vCPUs (AMD EPYC, Intel Xeon).", "HSE06 levels in VASP, 4 runs (100 atoms): 59 to 107 s each on 16 vCPUs (AMD EPYC, Intel Xeon).", "r²SCAN optical spectrum in VASP, 4 runs (100 atoms): 259 to 448 s each on 16 vCPUs (AMD EPYC, Intel Xeon).", "r²SCAN response to a field in VASP, 2 runs (100 atoms): 1,039 to 2,044 s each on 16 vCPUs (AMD EPYC, Intel Xeon).", "r²SCAN+rVV10 force constants in VASP, 2 runs (100 atoms): 418 to 453 s each on 16 vCPUs (AMD EPYC)."]}